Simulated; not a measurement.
{"formula": "MgV2Ir3Sb3", "space_group": "Cc", "property": "Mössbauer parameters", "of": {"nucleus": "121Sb"}, "method": {"name": "r²SCAN", "program": "dft", "known_error": "In our tests its isomer shifts missed 16 measured ones by 0.5 mm/s on average, and its quadrupole couplings missed 83 measured ones of various elements, three of them Sb's, by 10% in the median."}, "notes": ["The parameters are for atoms at rest. Velocities are for the γ ray of 37.13 keV. The coupling is eQVzz, for the ground level's tabulated quadrupole moment Q of −543 mb (Stone, IAEA, INDC(NDS)-0833, 2021). A site's number counts its element's sites in the structure's order.", "The isomer shift is against InSb, from the density at the nucleus by a straight line that is fitted to the measured shifts of 16 sites. In our tests that line put InSb itself at +0.47 mm/s, and not at zero. How well it ranks similar crystals hasn't been tested.", "Spin–orbit coupling is left out, which can move the gradients at and beside Ir and Sb. In our tests it moved some heavy elements' by next to nothing, and Bi's in Bi₂Se₃ by over half.", "Where the asymmetry is near 1, the signs and Vzz's axis say little."], "caution": "The crystal's structure or ground state is in some doubt; see the notes after the results.", "values": {"sites": {"Sb1": {"isomer_shift_mm_per_s": 2.73, "quadrupole_coupling_mm_per_s": 1.0, "Vzz_1e21_V_per_m2": -2.28, "asymmetry": 0.42, "Vzz_axis": "at 88° to its shortest bond (to Ir)"}, "Sb2": {"isomer_shift_mm_per_s": 2.89, "quadrupole_coupling_mm_per_s": -1.01, "Vzz_1e21_V_per_m2": 2.29, "asymmetry": 0.47, "Vzz_axis": "at 64° to its shortest bond (to Ir)"}, "Sb3": {"isomer_shift_mm_per_s": 2.86, "quadrupole_coupling_mm_per_s": 1.24, "Vzz_1e21_V_per_m2": -2.82, "asymmetry": 0.96, "Vzz_axis": "at 86° to its shortest bond (to Ir)"}}, "mean_isomer_shift_mm_per_s": 2.83}, "structure": {"cell": {"a": 7.468, "b": 12.908, "c": 7.493, "beta": 109.67}, "sites": [["Mg", "4a", 0, 0.0855, 0], ["V", "4a", 0.0018, 0.2513, 0.5078], ["V", "4a", 0.0069, 0.4163, 0.0078], ["Ir", "4a", 0.3616, 0.4039, 0.1126], ["Ir", "4a", 0.3722, 0.2391, 0.6403], ["Ir", "4a", 0.3982, 0.0836, 0.1393], ["Sb", "4a", 0.2443, 0.0768, 0.7599], ["Sb", "4a", 0.2499, 0.2449, 0.2626], ["Sb", "4a", 0.2649, 0.4192, 0.7463]], "relaxed_in": "r²SCAN", "starting_structure": "a calculated one from the Open Quantum Materials Database"}, "ground_state": {"method": "r²SCAN", "program": "dft", "energy_above_hull_meV_per_atom": 0, "magnetic_order": "none"}, "notes_on_the_results": {"notes": ["By Löwdin's projections, Sb1's valence shell holds 1.61 s and 3.74 p electrons, of which the p orbital along the axis of Vzz holds 1.26 electrons, and the two across it 1.24 each on average; Sb2's valence shell holds 1.60 s and 3.74 p electrons, of which the p orbital along the axis of Vzz holds 1.27 electrons, and the two across it 1.23 each on average; Sb3's valence shell holds 1.60 s and 3.72 p electrons, of which the p orbital along the axis of Vzz holds 1.25 electrons, and the two across it 1.24 each on average. These counts move charge from anions to cations, so they compare only between sites with like neighbours, and to about 0.03 electron. In our tests an imbalance of under 0.2 electron followed the gradient poorly. In a few test crystals an s electron was worth about −19 mm/s of shift, and a p electron +1.", "The remaining notes are on the crystal's structure and ground state.", "The ground state's band edges weren't searched for again with spin–orbit coupling, so its gap with that may be too wide.", "In r²SCAN, a gap as narrow as this crystal's is often half the real one, or less."]}, "run_times": {"this_property": ["r²SCAN single point with electric field gradients (18 atoms, 5×5×5 k-mesh): 35 s on 16 vCPUs (Intel Xeon).", "r²SCAN single point (18 atoms, 5×5×5 k-mesh): 60 s on 16 vCPUs (Intel Xeon).", "Together these used 25 vCPU-minutes."]}}